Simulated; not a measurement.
{"formula": "AgC2O2", "space_group": "P2_1/c", "property": "electric field gradients and quadrupole couplings", "method": {"name": "r²SCAN+rVV10", "program": "dft", "known_error": "In our tests on 74 crystals, 83 quadrupole couplings of various elements lay typically 10% from the measured ones, and within 25% four times in five, though small ones can be far off."}, "notes": ["The gradients are for atoms at rest. Vzz is the tensor's principal value of largest size. A coupling is the size of eQVzz/h, for the isotope's tabulated quadrupole moment Q (Stone, IAEA, INDC(NDS)-0833, 2021). A site's number counts its element's sites in the structure's order.", "The remaining notes are on the crystal's structure and ground state.", "r²SCAN+rVV10 puts Cu's and Ag's filled d levels too high, so such a compound's gap is typically 0.8 to 1.5 eV too narrow, and can close."], "caution": "Some of these results are doubtful; see the notes after them.", "values": {"sites": {"Ag": {"Vzz_1e21_V_per_m2": 7.44, "asymmetry": 1.0}, "C1": {"Vzz_1e21_V_per_m2": 3.32, "asymmetry": 0.6}, "C2": {"Vzz_1e21_V_per_m2": 3.32, "asymmetry": 0.51}, "O1": {"Vzz_1e21_V_per_m2": -11.3, "asymmetry": 0.64, "Vzz_axis": "at 88° to its shortest bond (to C)", "isotope": "17O", "quadrupole_coupling_size_MHz": 6.98, "highest_NQR_line_MHz": 1.96}, "O2": {"Vzz_1e21_V_per_m2": -10.7, "asymmetry": 0.75, "Vzz_axis": "at 89° to its shortest bond (to C)", "isotope": "17O", "quadrupole_coupling_size_MHz": 6.59, "highest_NQR_line_MHz": 1.82}}}, "structure": {"cell": {"a": 3.283, "b": 6.534, "c": 11.193, "beta": 79.29}, "sites": [["Ag", "4e", 0.387, 0.0198, 0.3356], ["C", "4e", 0.0158, 0.5457, 0.5875], ["C", "4e", 0.1143, 0.1426, 0.0172], ["O", "4e", 0.0271, 0.6148, 0.6916], ["O", "4e", 0.2539, 0.1824, 0.53]], "relaxed_in": "r²SCAN+rVV10", "starting_structure": "a calculated one from the Materials Cloud three-dimensional crystals database, as copied in the data set Massive Atomic Diversity"}, "ground_state": {"method": "r²SCAN+rVV10", "program": "dft", "energy_above_hull_meV_per_atom": 432, "magnetic_order": "none"}, "notes_on_the_results": {"notes": ["By Löwdin's projections, O1's p orbital along the axis of Vzz holds 1.80 electrons, and the two across it 1.52 each on average; O2's p orbital along the axis of Vzz holds 1.80 electrons, and the two across it 1.52 each on average. These counts move charge from anions to cations, so they compare only between sites with like neighbours, and to about 0.03 electron. In our tests such counts followed large changes of a gradient, but not always those of about 10%.", "Where the asymmetry is near 1, Vzz's sign and axis say little.", "The remaining notes are on the crystal's structure and ground state.", "The crystal's relaxation moved far from the starting structure.", "The crystal's strongest bonds, judged by their lengths, formed layers before its relaxation, and now form a three-dimensional network.", "Another structure of this formula, one from the Materials Project in space group C2/c, lies 8 meV per atom below the crystal."]}, "run_times": {"this_property": ["r²SCAN+rVV10 single point with electric field gradients (20 atoms, 180 k-points): 14 s on 16 vCPUs (AMD EPYC).", "r²SCAN+rVV10 single point (20 atoms, 180 k-points): 16 s on 16 vCPUs (AMD EPYC).", "Together these used 8.0 vCPU-minutes."]}}